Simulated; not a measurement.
{"formula": "MoCr4Ir", "space_group": "F-43m", "property": "magnetic ordering temperature, exchange couplings and magnons", "method": {"name": "r²SCAN linear response, with a classical Monte Carlo", "program": "The DFT code and UppASD 6.0.2"}, "notes": ["The spins are turned slightly, with all the electrons free to relax, and the energy is mapped on E = −Σ J e·e over pairs of unit vectors, so a positive J favours parallel spins.", "The Curie–Weiss temperature is much rougher than an ordering temperature, and can have the wrong sign where couplings compete.", "A coupling's neighbours are the number of such pairs that an atom of its first site has, on average.", "The values leave out spin–orbit coupling.", "The remaining notes are on the crystal's structure and ground state.", "r²SCAN puts the magnetic metals Cr, Fe and Co too low in energy beside many of their compounds, so one that has been made can seem unstable, most of all where that element is among its competing phases."], "caution": "Some of these results are doubtful; see the notes after them.", "structure": {"cell": {"a": 6.696}, "sites": [["Mo", "4a", 0, 0, 0], ["Cr", "16e", 0.6265, 0.6265, 0.6265], ["Ir", "4c", 0.25, 0.25, 0.25]], "relaxed_in": "r²SCAN", "starting_structure": "a calculated one from the Alexandria database"}, "values": {"neel_temperature_K": 55, "mean_field_temperature_K": 115, "curie_weiss_temperature_K": -210, "model_keeps_the_order": true, "magnon_bandwidth_meV": 201, "mean_spins_with_what_they_induce_μB": {"Cr": 0.53}, "chief_couplings": [{"pair": "Cr–Cr", "distance_Å": 2.34, "neighbours": 3, "spins": "67% opposed", "J_meV": -9.3}, {"pair": "Cr–Cr", "distance_Å": 2.4, "neighbours": 3, "spins": "67% opposed", "J_meV": -10.5}, {"pair": "Cr–Cr", "distance_Å": 4.1, "neighbours": 4, "spins": "parallel", "J_meV": -0.48}, {"pair": "Cr–Cr", "distance_Å": 4.1, "neighbours": 8, "spins": "opposed", "J_meV": -0.34}, {"pair": "Cr–Cr", "distance_Å": 4.73, "neighbours": 12, "spins": "parallel", "J_meV": {"from": 0.3, "to": 0.9}}, {"pair": "Cr–Cr", "distance_Å": 5.31, "neighbours": 4, "spins": "opposed", "J_meV": -0.36}, {"pair": "Cr–Cr", "distance_Å": 5.31, "neighbours": 2, "spins": "parallel", "J_meV": -0.18}, {"pair": "Cr–Cr", "distance_Å": 8.2, "neighbours": 24, "spins": "parallel", "J_meV": {"from": -0.1, "to": 0.32}}]}, "ground_state": {"method": "r²SCAN", "program": "dft", "energy_above_hull_meV_per_atom": 268, "magnetic_order": "antiferromagnetic", "kind_of_order_is_decided_in_this_method": false}, "notes_on_the_results": {"notes": ["The state that began with all its spins parallel has lost its moments, and lies 1.9 meV per spin above this order in r²SCAN, which is far less than parallel spins do in the model. So its spins don't follow the model, and none of these values can be relied on.", "In this calculation it is a metal.", "All of one atom's couplings add up to: Cr +29.5 meV. In such a sum each counts as positive where it favours this order. The model fades them out between 12 and 24 Å, and each sum is of the faded ones, though the chief couplings are given whole. In the model, parallel spins lie 42 meV per spin above this order, with the structure held.", "In the model this order is stable against every small turn, so no spiral, canting or other order lies lower. But the DFT code, with all the couplings that its k-mesh gives and none faded out, warned that the order is unstable. So it is doubtful that the order holds, though the model keeps it.", "Moments this small change their size as they turn, which the model leaves out, so the temperatures may be wrong by a factor of two or more. Couplings that oppose this order cancel 53% of those that favour it. The Monte Carlo's figure is sensitive to errors in that share.", "The magnons are from linear spin-wave theory without anisotropy, and a softer mode lies below the long waves, so no speed is given for them. The higher magnons would be broadened by the electrons' spin flips. The model holds these small moments at a fixed size, so its magnons may be far off.", "The response is on a k-mesh of 1,331 points, with a smearing of 0.1 eV.", "A metal's distant couplings converge slowly. In our test on 142 metals of up to 16 atoms, by the force theorem, a k-mesh 1.5 times as fine, with the couplings faded out by 36 Å, changed the mean-field temperature by a median 1%. It changed those stiffnesses and magnon speeds that we would give as values by a median 3%, and one in ten by over 14%, and it reversed the order's stability against small turns in 9 of the metals.", "The remaining notes are on the crystal's structure and ground state.", "The magnetic order is undecided, since the lowest states are too close to rank with confidence. DFT often gives a metal weak moments that the real one lacks, so this one's may not be real.", "In its magnetic order, a distortion strains the crystal by up to 0.5%, which is averaged out in the structure that is given."]}, "run_times": {"this_property": ["r²SCAN single point (6 atoms, 192 k-points, spin-polarised, light settings): 17 s on 4 vCPUs (Intel Xeon).", "r²SCAN single point with exchange couplings (6 atoms, 11×11×11 k-mesh, spin-polarised): 13 min on 16 vCPUs (Intel Xeon).", "UppASD, classical Heisenberg Monte Carlo temperature scan with the model's ground state and spin waves (4 spins and 6,152 couplings per cell, supercells of some thousands of spins): 7.8 min on 4 vCPUs (Intel Xeon).", "Together these used 4.0 vCPU-hours."]}}